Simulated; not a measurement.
{"formula": "GeV4Se4S4", "space_group": "F-43m", "property": "magnetic ordering temperature, exchange couplings and magnons", "method": {"name": "r²SCAN linear response, with a classical Monte Carlo", "program": "The DFT code and UppASD 6.0.2"}, "notes": ["These values belong to the calculated collinear order, which may well not be the real one, and another order would have others.", "The spins are turned slightly, with all the electrons free to relax, and the energy is mapped on E = −Σ J e·e over pairs of unit vectors, so a positive J favours parallel spins.", "The model leaves out anisotropy, which can hold a collinear order against a small gain.", "The Curie–Weiss temperature is much rougher than an ordering temperature, and can have the wrong sign where couplings compete.", "A coupling's neighbours are the number of such pairs that an atom of its first site has, on average.", "With the same couplings, quantum spins S would have mean-field and Curie–Weiss temperatures (S + 1)/S times as large as these classical ones.", "The remaining notes are on the crystal's structure and ground state.", "r²SCAN can choose the wrong magnetic order, or give one to a crystal that really has none."], "caution": "Some of these results are doubtful; see the notes after them.", "structure": {"cell": {"a": 10.149}, "sites": [["Ge", "4a", 0, 0, 0], ["V", "16e", 0.3968, 0.3968, 0.3968], ["Se", "16e", 0.1358, 0.1358, 0.1358], ["S", "16e", 0.6225, 0.6225, 0.6225]], "relaxed_in": "r²SCAN", "starting_structure": "a calculated one from the Open Quantum Materials Database"}, "values": {"neel_temperature_K": null, "mean_field_temperature_K": null, "curie_weiss_temperature_K": 363, "model_keeps_the_order": false, "magnon_bandwidth_meV": null, "mean_spins_with_what_they_induce_μB": {"V": 1.53}, "chief_couplings": [{"pair": "V–V", "distance_Å": 2.96, "neighbours": 1, "spins": "parallel", "J_meV": 95.4}, {"pair": "V–V", "distance_Å": 2.96, "neighbours": 2, "spins": "opposed", "J_meV": -7.5}, {"pair": "V–V", "distance_Å": 4.21, "neighbours": 2, "spins": "parallel", "J_meV": 3.0}, {"pair": "V–V", "distance_Å": 4.21, "neighbours": 1, "spins": "parallel", "J_meV": 1.3}, {"pair": "V–V", "distance_Å": 6.25, "neighbours": 4, "spins": "parallel", "J_meV": 0.9}, {"pair": "V–V", "distance_Å": 6.25, "neighbours": 8, "spins": "opposed", "J_meV": -0.1}]}, "ground_state": {"method": "r²SCAN", "program": "dft", "energy_above_hull_meV_per_atom": 9, "magnetic_order": "antiferromagnetic", "kind_of_order_is_decided_in_this_method": false}, "notes_on_the_results": {"notes": ["In this calculation it is an insulator, with a gap of 0.32 eV. That is judged on a k-mesh, between whose points so narrow a gap may close.", "All of one atom's couplings add up to: V +121 meV. In such a sum each counts as positive where it favours this order. The model fades them out between 7 and 14 Å, and each sum is of the faded ones, though the chief couplings are given whole. Pairs that the crystal's symmetry relates have different couplings in this order, which no Heisenberg model on a rigid lattice would give. One cause may be that the order strains the cell, so that the pairs' lengths differ from those listed by up to 0.04 Å. The couplings are therefore averaged for all but the magnons, and then add up to: V −21.9 meV. In the model, parallel spins lie 58 meV per spin below this order, with the structure held.", "Cooled in UppASD, the model ends in another collinear order, 58 meV per spin below this order. In that state the V–V pairs at 2.96 Å that are opposed in this order have a mean cosine of +1.00, and the V–V pairs at 9.03 Å that are opposed in this order have a mean cosine of +1.00.", "In a classical Monte Carlo (UppASD) the cooled state orders at 135 K, against 363 K in mean field. Since that state isn't the collinear order that was calculated, neither of its temperatures is given as a value. Couplings from small turns may not hold so far from the calculated order, so they suggest only that turning some spins would lower it.", "The response is on a k-mesh of 64 points, with a smearing of 0.05 eV.", "The remaining notes are on the crystal's structure and ground state.", "The magnetic order is undecided, since the states that were compared may fill their orbitals differently.", "In its magnetic order, a distortion strains the crystal by up to 1.0% and shifts atoms by up to 0.02 Å, which is averaged out in the structure that is given.", "Calculated moments can open a gap as narrow as this crystal's in one that is really a metal, as r²SCAN's do in TaSe₂, though a real gap may also be wider."]}, "run_times": {"this_property": ["r²SCAN single point (26 atoms, 36 k-points, spin-polarised, light settings): 34 s on 4 vCPUs (AMD EPYC).", "r²SCAN single point with exchange couplings (26 atoms, 64 k-points, spin-polarised): 13 min on 16 vCPUs (Intel Xeon).", "UppASD, classical Heisenberg Monte Carlo temperature scan with the model's ground state and spin waves (8 spins and 696 couplings per cell, supercells of some thousands of spins): 6.2 min on 2 vCPUs (AMD EPYC).", "Together these used 3.7 vCPU-hours."]}}